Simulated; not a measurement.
{"formula": "Sr6In2P", "space_group": "P2_1/c", "property": "Bader charges", "method": {"name": "r²SCAN, with Bader's analysis of the density", "program": "our DFT code", "known_error": "In our tests on over 100 crystals, our DFT code's and VASP's mean charges of an element differed by 0.01 e in the median, and by about 0.3 e at most, in perchlorates, where our DFT code's match a calculation with all the electrons."}, "notes": ["Sites are numbered by element in the order of the structure's list, and are given only where an element's atoms differ by 0.05 e or more.", "A Bader charge is not an oxidation state: in a salt it's usually smaller, and in an alloy it also counts how the atoms share the space.", "Our own script averages the atoms' charges, and gives any maximum of the density on a bond between two like atoms of a non-metal or metalloid to those atoms.", "Electrons between the atoms, as in an electride, count as an atom's unless the density has a maximum there."], "caution": "The crystal's structure or ground state is in some doubt; see the notes after the results.", "structure": {"cell": {"a": 7.546, "b": 10.65, "c": 10.919, "beta": 124.01}, "sites": [["Sr", "4e", 0.1821, 0.0376, 0.3167], ["Sr", "4e", 0.2075, 0.7503, 0.0702], ["Sr", "4e", 0.3589, 0.1358, 0.0333], ["In", "4e", 0.2721, 0.0735, 0.6741], ["P", "2a", 0, 0, 0]], "relaxed_in": "r²SCAN", "starting_structure": "a calculated one from the Alexandria database"}, "values": {"mean_charges_e": {"Sr": 1.16, "In": -2.41, "P": -2.16}, "charges_of_unlike_sites_e": {"Sr1": 1.24, "Sr2": 1.08, "Sr3": 1.17}, "mean_basin_volumes_Å3": {"Sr": 28.5, "In": 75.0, "P": 42.5}}, "ground_state": {"method": "r²SCAN", "program": "our DFT code", "energy_above_hull_meV_per_atom": 67, "magnetic_order": "ferromagnetic", "kind_of_order_is_decided_in_this_method": false}, "notes_on_the_results": {"notes": ["The remaining notes are on the crystal's structure and ground state.", "DFT often gives a metal weak moments that the real one lacks, so this one's may not be real."]}, "run_times": {"this_property": ["Our DFT code, r²SCAN single point with Bader charges, 2 runs (18 atoms, 120 k-points, spin-polarised): 11 to 21 min each on 16 vCPUs (Intel Xeon)."]}}